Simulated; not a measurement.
{"series": "dissociative adsorption, as the site changes (reaction: SiH₃Cl(g) → SiH₂Cl* + H*; crystal: Si; face: (001)-2×1; cover of the other sites: H)", "what_changes": "the site", "about": "These values are gathered from the members' own records, and the series may have further members that aren't given here. A pair of members is compared in the methods that have both. The methods disagree on it if two put it in opposite orders, each by more than any stated margin, and it's otherwise too close to tell if one is within that margin. Signs are counted likewise. A percentage is null where the mean size is within the margin. Agreement between methods doesn't show that they're right.", "quantities": [{"quantity": "the barrier from the lowest earlier minimum on the surface to the saddle, in eV", "methods_and_checks": [{"for": ["at neighbouring atoms of two dimers in one row (bare Si and bare Si)"], "about": "Plane-wave PAW DFT on slabs in the DFT code, with no zero-point terms. A learned potential proposed the structures, r²SCAN+rVV10 converged them, and any other method is a single point on those. This sort of step missed our check against measurements. Against 3 measured activation energies of hydrides' and HCl's sticking on Si(001) and Ge(001), with zero-point terms added and the lowest of our mechanisms for each, r²SCAN+rVV10 was off by 0.33 eV on average (98% of their mean size), and too low in each. On the same structures the error was 0.26 eV (77%) in HSE06-D3(BJ), 0.21 eV (62%) in rev-vdW-DF2, 0.19 eV (57%) in RPBE. An apparent activation energy of sticking is only a rough measure of the saddle's energy from the gas. RPBE has no dispersion term, so can put a state that dispersion binds, as it does a large adsorbed molecule, far too high. The methods' agreement is therefore also counted without it."}, {"for": ["at the two atoms of one dimer (bare Si and bare Si)"], "about": "Plane-wave PAW DFT on slabs in the DFT code, with no zero-point terms. A learned potential proposed the structures, r²SCAN+rVV10 converged them, and any other method is a single point on those. This sort of step missed our check against measurements. Against 3 measured activation energies of hydrides' and HCl's sticking on Si(001) and Ge(001), with zero-point terms added and the lowest of our mechanisms for each, r²SCAN+rVV10 was off by 0.33 eV on average (98% of their mean size), and too low in each. On the same structures the error was 0.26 eV (77%) in HSE06-D3(BJ), 0.21 eV (62%) in rev-vdW-DF2, 0.19 eV (57%) in RPBE. An apparent activation energy of sticking is only a rough measure of the saddle's energy from the gas. RPBE has no dispersion term, so can put a state that dispersion binds, as it does a large adsorbed molecule, far too high. The methods' agreement is therefore also counted without it. A value “on a cluster” is a hybrid's on the slab, corrected to the named method on a cluster that is cut from it, and so isn't independent of that hybrid's."}], "members": [{"member": "at neighbouring atoms of two dimers in one row (bare Si and bare Si)", "note": "Its own record lists a doubt.", "r²SCAN+rVV10": 0.06, "HSE06-D3(BJ)": 0.03, "rev-vdW-DF2": -0.07, "RPBE": -0.03}, {"member": "at the two atoms of one dimer (bare Si and bare Si)", "r²SCAN+rVV10": 0.04, "CCSD(T) on a cluster": 0.13, "HSE06-D3(BJ)": 0.06, "rev-vdW-DF2": 0.1, "RPBE": 0.12, "ωB97M-V on a cluster": 0.13}], "agreement": {"margin": 0.03, "all methods but RPBE and CCSD(T) on a cluster and ωB97M-V on a cluster": {"on_each_member's_sign": {"agree": 1, "disagree": 1}, "on_each_pair's_order": {"agree": 0, "disagree": 0, "too_close_to_tell": 1}}, "all methods": {"on_each_member's_sign": {"agree": 1, "disagree": 1}, "on_each_pair's_order": {"agree": 0, "disagree": 0, "too_close_to_tell": 1}}, "HSE06-D3(BJ) against r²SCAN+rVV10": {"on_each_member's_sign": {"agree": 1, "disagree": 0, "too_close_to_tell": 1}, "on_each_pair's_order": {"agree": 0, "disagree": 0, "too_close_to_tell": 1}, "mean_difference": -0.005, "mean_absolute_difference_as_percent_of_the_mean_size": 50.0, "mean_absolute_difference_in_changes_between_members_as_percent_of_their_mean_size": null}, "rev-vdW-DF2 against r²SCAN+rVV10": {"on_each_member's_sign": {"agree": 1, "disagree": 1}, "on_each_pair's_order": {"agree": 0, "disagree": 0, "too_close_to_tell": 1}, "mean_difference": -0.035, "mean_absolute_difference_as_percent_of_the_mean_size": 190.0, "mean_absolute_difference_in_changes_between_members_as_percent_of_their_mean_size": null}, "RPBE against r²SCAN+rVV10": {"on_each_member's_sign": {"agree": 1, "disagree": 0, "too_close_to_tell": 1}, "on_each_pair's_order": {"agree": 0, "disagree": 0, "too_close_to_tell": 1}, "mean_difference": -0.005, "mean_absolute_difference_as_percent_of_the_mean_size": 170.0, "mean_absolute_difference_in_changes_between_members_as_percent_of_their_mean_size": null}}}, {"quantity": "the largest rise on the whole way from the reactants to the products, any desorption included, in eV", "methods_and_checks": [{"for": ["at neighbouring atoms of two dimers in one row (bare Si and bare Si)"], "about": "Plane-wave PAW DFT on slabs in the DFT code, with no zero-point terms. A learned potential proposed the structures, r²SCAN+rVV10 converged them, and any other method is a single point on those. This sort of step missed our check against measurements. Against 3 measured activation energies of hydrides' and HCl's sticking on Si(001) and Ge(001), with zero-point terms added and the lowest of our mechanisms for each, r²SCAN+rVV10 was off by 0.33 eV on average (98% of their mean size), and too low in each. On the same structures the error was 0.26 eV (77%) in HSE06-D3(BJ), 0.21 eV (62%) in rev-vdW-DF2, 0.19 eV (57%) in RPBE. An apparent activation energy of sticking is only a rough measure of the saddle's energy from the gas. RPBE has no dispersion term, so can put a state that dispersion binds, as it does a large adsorbed molecule, far too high. The methods' agreement is therefore also counted without it."}, {"for": ["at the two atoms of one dimer (bare Si and bare Si)"], "about": "Plane-wave PAW DFT on slabs in the DFT code, with no zero-point terms. A learned potential proposed the structures, r²SCAN+rVV10 converged them, and any other method is a single point on those. This sort of step missed our check against measurements. Against 3 measured activation energies of hydrides' and HCl's sticking on Si(001) and Ge(001), with zero-point terms added and the lowest of our mechanisms for each, r²SCAN+rVV10 was off by 0.33 eV on average (98% of their mean size), and too low in each. On the same structures the error was 0.26 eV (77%) in HSE06-D3(BJ), 0.21 eV (62%) in rev-vdW-DF2, 0.19 eV (57%) in RPBE. An apparent activation energy of sticking is only a rough measure of the saddle's energy from the gas. RPBE has no dispersion term, so can put a state that dispersion binds, as it does a large adsorbed molecule, far too high. The methods' agreement is therefore also counted without it. A value “on a cluster” is a hybrid's on the slab, corrected to the named method on a cluster that is cut from it, and so isn't independent of that hybrid's."}], "members": [{"member": "at neighbouring atoms of two dimers in one row (bare Si and bare Si)", "note": "Its own record lists a doubt.", "r²SCAN+rVV10": 0.06, "HSE06-D3(BJ)": 0.03, "rev-vdW-DF2": 0.0, "RPBE": 0.1}, {"member": "at the two atoms of one dimer (bare Si and bare Si)", "r²SCAN+rVV10": 0.04, "CCSD(T) on a cluster": 0.13, "HSE06-D3(BJ)": 0.06, "rev-vdW-DF2": 0.1, "RPBE": 0.12, "ωB97M-V on a cluster": 0.13}], "agreement": {"margin": 0.03, "all methods but RPBE and CCSD(T) on a cluster and ωB97M-V on a cluster": {"on_each_member's_sign": {"agree": 1, "disagree": 0, "too_close_to_tell": 1}, "on_each_pair's_order": {"agree": 0, "disagree": 0, "too_close_to_tell": 1}}, "all methods": {"on_each_member's_sign": {"agree": 1, "disagree": 0, "too_close_to_tell": 1}, "on_each_pair's_order": {"agree": 0, "disagree": 0, "too_close_to_tell": 1}}, "HSE06-D3(BJ) against r²SCAN+rVV10": {"on_each_member's_sign": {"agree": 1, "disagree": 0, "too_close_to_tell": 1}, "on_each_pair's_order": {"agree": 0, "disagree": 0, "too_close_to_tell": 1}, "mean_difference": -0.005, "mean_absolute_difference_as_percent_of_the_mean_size": 50.0, "mean_absolute_difference_in_changes_between_members_as_percent_of_their_mean_size": null}, "rev-vdW-DF2 against r²SCAN+rVV10": {"on_each_member's_sign": {"agree": 1, "disagree": 0, "too_close_to_tell": 1}, "on_each_pair's_order": {"agree": 0, "disagree": 0, "too_close_to_tell": 1}, "mean_difference": 0.0, "mean_absolute_difference_as_percent_of_the_mean_size": 120.0, "mean_absolute_difference_in_changes_between_members_as_percent_of_their_mean_size": null}, "RPBE against r²SCAN+rVV10": {"on_each_member's_sign": {"agree": 2, "disagree": 0}, "on_each_pair's_order": {"agree": 0, "disagree": 0, "too_close_to_tell": 1}, "mean_difference": 0.06, "mean_absolute_difference_as_percent_of_the_mean_size": 120.0, "mean_absolute_difference_in_changes_between_members_as_percent_of_their_mean_size": null}}}, {"quantity": "the saddle's energy from the gas, in eV", "methods_and_checks": [{"for": ["at neighbouring atoms of two dimers in one row (bare Si and bare Si)"], "about": "Plane-wave PAW DFT on slabs in the DFT code, with no zero-point terms. A learned potential proposed the structures, r²SCAN+rVV10 converged them, and any other method is a single point on those. This sort of step missed our check against measurements. Against 3 measured activation energies of hydrides' and HCl's sticking on Si(001) and Ge(001), with zero-point terms added and the lowest of our mechanisms for each, r²SCAN+rVV10 was off by 0.33 eV on average (98% of their mean size), and too low in each. On the same structures the error was 0.26 eV (77%) in HSE06-D3(BJ), 0.21 eV (62%) in rev-vdW-DF2, 0.19 eV (57%) in RPBE. An apparent activation energy of sticking is only a rough measure of the saddle's energy from the gas. RPBE has no dispersion term, so can put a state that dispersion binds, as it does a large adsorbed molecule, far too high. The methods' agreement is therefore also counted without it."}, {"for": ["at the two atoms of one dimer (bare Si and bare Si)"], "about": "Plane-wave PAW DFT on slabs in the DFT code, with no zero-point terms. A learned potential proposed the structures, r²SCAN+rVV10 converged them, and any other method is a single point on those. This sort of step missed our check against measurements. Against 3 measured activation energies of hydrides' and HCl's sticking on Si(001) and Ge(001), with zero-point terms added and the lowest of our mechanisms for each, r²SCAN+rVV10 was off by 0.33 eV on average (98% of their mean size), and too low in each. On the same structures the error was 0.26 eV (77%) in HSE06-D3(BJ), 0.21 eV (62%) in rev-vdW-DF2, 0.19 eV (57%) in RPBE. An apparent activation energy of sticking is only a rough measure of the saddle's energy from the gas. RPBE has no dispersion term, so can put a state that dispersion binds, as it does a large adsorbed molecule, far too high. The methods' agreement is therefore also counted without it. A value “on a cluster” is a hybrid's on the slab, corrected to the named method on a cluster that is cut from it, and so isn't independent of that hybrid's."}], "members": [{"member": "at neighbouring atoms of two dimers in one row (bare Si and bare Si)", "note": "Its own record lists a doubt.", "r²SCAN+rVV10": -0.27, "HSE06-D3(BJ)": -0.46, "rev-vdW-DF2": -0.48, "RPBE": 0.07}, {"member": "at the two atoms of one dimer (bare Si and bare Si)", "r²SCAN+rVV10": -0.38, "CCSD(T) on a cluster": -0.21, "HSE06-D3(BJ)": -0.51, "rev-vdW-DF2": -0.28, "RPBE": 0.12, "ωB97M-V on a cluster": -0.33}], "agreement": {"margin": 0.03, "all methods but RPBE and CCSD(T) on a cluster and ωB97M-V on a cluster": {"on_each_member's_sign": {"agree": 2, "disagree": 0}, "on_each_pair's_order": {"agree": 0, "disagree": 1}}, "all methods": {"on_each_member's_sign": {"agree": 0, "disagree": 2}, "on_each_pair's_order": {"agree": 0, "disagree": 1}}, "HSE06-D3(BJ) against r²SCAN+rVV10": {"on_each_member's_sign": {"agree": 2, "disagree": 0}, "on_each_pair's_order": {"agree": 1, "disagree": 0}, "mean_difference": -0.16, "mean_absolute_difference_as_percent_of_the_mean_size": 49.2, "mean_absolute_difference_in_changes_between_members_as_percent_of_their_mean_size": 54.5}, "rev-vdW-DF2 against r²SCAN+rVV10": {"on_each_member's_sign": {"agree": 2, "disagree": 0}, "on_each_pair's_order": {"agree": 0, "disagree": 1}, "mean_difference": -0.055, "mean_absolute_difference_as_percent_of_the_mean_size": 47.7, "mean_absolute_difference_in_changes_between_members_as_percent_of_their_mean_size": 281.8}, "RPBE against r²SCAN+rVV10": {"on_each_member's_sign": {"agree": 0, "disagree": 2}, "on_each_pair's_order": {"agree": 0, "disagree": 1}, "mean_difference": 0.42, "mean_absolute_difference_as_percent_of_the_mean_size": 129.2, "mean_absolute_difference_in_changes_between_members_as_percent_of_their_mean_size": 145.5}}}, {"quantity": "the adsorption energy, in eV", "methods_and_checks": [{"for": ["at neighbouring atoms of two dimers in one row (bare Si and bare Si)"], "about": "Plane-wave PAW DFT on slabs in the DFT code, with no zero-point terms. A learned potential proposed the structures, r²SCAN+rVV10 converged them, and any other method is a single point on those. This sort of step missed our check against measurements. Against 3 measured activation energies of hydrides' and HCl's sticking on Si(001) and Ge(001), with zero-point terms added and the lowest of our mechanisms for each, r²SCAN+rVV10 was off by 0.33 eV on average (98% of their mean size), and too low in each. On the same structures the error was 0.26 eV (77%) in HSE06-D3(BJ), 0.21 eV (62%) in rev-vdW-DF2, 0.19 eV (57%) in RPBE. An apparent activation energy of sticking is only a rough measure of the saddle's energy from the gas. RPBE has no dispersion term, so can put a state that dispersion binds, as it does a large adsorbed molecule, far too high. The methods' agreement is therefore also counted without it."}, {"for": ["at the two atoms of one dimer (bare Si and bare Si)"], "about": "Plane-wave PAW DFT on slabs in the DFT code, with no zero-point terms. A learned potential proposed the structures, r²SCAN+rVV10 converged them, and any other method is a single point on those. This sort of step missed our check against measurements. Against 3 measured activation energies of hydrides' and HCl's sticking on Si(001) and Ge(001), with zero-point terms added and the lowest of our mechanisms for each, r²SCAN+rVV10 was off by 0.33 eV on average (98% of their mean size), and too low in each. On the same structures the error was 0.26 eV (77%) in HSE06-D3(BJ), 0.21 eV (62%) in rev-vdW-DF2, 0.19 eV (57%) in RPBE. An apparent activation energy of sticking is only a rough measure of the saddle's energy from the gas. RPBE has no dispersion term, so can put a state that dispersion binds, as it does a large adsorbed molecule, far too high. The methods' agreement is therefore also counted without it. A value “on a cluster” is a hybrid's on the slab, corrected to the named method on a cluster that is cut from it, and so isn't independent of that hybrid's."}], "members": [{"member": "at neighbouring atoms of two dimers in one row (bare Si and bare Si)", "note": "Its own record lists a doubt.", "r²SCAN+rVV10": -0.33, "HSE06-D3(BJ)": -0.49, "rev-vdW-DF2": -0.41, "RPBE": 0.1}, {"member": "at the two atoms of one dimer (bare Si and bare Si)", "r²SCAN+rVV10": -0.42, "CCSD(T) on a cluster": -0.34, "HSE06-D3(BJ)": -0.56, "rev-vdW-DF2": -0.39, "RPBE": 0.01, "ωB97M-V on a cluster": -0.46}], "agreement": {"margin": 0.03, "all methods but RPBE and CCSD(T) on a cluster and ωB97M-V on a cluster": {"on_each_member's_sign": {"agree": 2, "disagree": 0}, "on_each_pair's_order": {"agree": 0, "disagree": 0, "too_close_to_tell": 1}}, "all methods": {"on_each_member's_sign": {"agree": 0, "disagree": 1, "too_close_to_tell": 1}, "on_each_pair's_order": {"agree": 0, "disagree": 0, "too_close_to_tell": 1}}, "HSE06-D3(BJ) against r²SCAN+rVV10": {"on_each_member's_sign": {"agree": 2, "disagree": 0}, "on_each_pair's_order": {"agree": 1, "disagree": 0}, "mean_difference": -0.15, "mean_absolute_difference_as_percent_of_the_mean_size": 40.0, "mean_absolute_difference_in_changes_between_members_as_percent_of_their_mean_size": 22.2}, "rev-vdW-DF2 against r²SCAN+rVV10": {"on_each_member's_sign": {"agree": 2, "disagree": 0}, "on_each_pair's_order": {"agree": 0, "disagree": 0, "too_close_to_tell": 1}, "mean_difference": -0.025, "mean_absolute_difference_as_percent_of_the_mean_size": 14.7, "mean_absolute_difference_in_changes_between_members_as_percent_of_their_mean_size": 122.2}, "RPBE against r²SCAN+rVV10": {"on_each_member's_sign": {"agree": 0, "disagree": 1, "too_close_to_tell": 1}, "on_each_pair's_order": {"agree": 1, "disagree": 0}, "mean_difference": 0.43, "mean_absolute_difference_as_percent_of_the_mean_size": 114.7, "mean_absolute_difference_in_changes_between_members_as_percent_of_their_mean_size": 0.0}}}, {"quantity": "the reaction energy, in eV", "methods_and_checks": [{"for": ["at neighbouring atoms of two dimers in one row (bare Si and bare Si)"], "about": "Plane-wave PAW DFT on slabs in the DFT code, with no zero-point terms. A learned potential proposed the structures, r²SCAN+rVV10 converged them, and any other method is a single point on those. This sort of step missed our check against measurements. Against 3 measured activation energies of hydrides' and HCl's sticking on Si(001) and Ge(001), with zero-point terms added and the lowest of our mechanisms for each, r²SCAN+rVV10 was off by 0.33 eV on average (98% of their mean size), and too low in each. On the same structures the error was 0.26 eV (77%) in HSE06-D3(BJ), 0.21 eV (62%) in rev-vdW-DF2, 0.19 eV (57%) in RPBE. An apparent activation energy of sticking is only a rough measure of the saddle's energy from the gas. RPBE has no dispersion term, so can put a state that dispersion binds, as it does a large adsorbed molecule, far too high. The methods' agreement is therefore also counted without it."}, {"for": ["at the two atoms of one dimer (bare Si and bare Si)"], "about": "Plane-wave PAW DFT on slabs in the DFT code, with no zero-point terms. A learned potential proposed the structures, r²SCAN+rVV10 converged them, and any other method is a single point on those. This sort of step missed our check against measurements. Against 3 measured activation energies of hydrides' and HCl's sticking on Si(001) and Ge(001), with zero-point terms added and the lowest of our mechanisms for each, r²SCAN+rVV10 was off by 0.33 eV on average (98% of their mean size), and too low in each. On the same structures the error was 0.26 eV (77%) in HSE06-D3(BJ), 0.21 eV (62%) in rev-vdW-DF2, 0.19 eV (57%) in RPBE. An apparent activation energy of sticking is only a rough measure of the saddle's energy from the gas. RPBE has no dispersion term, so can put a state that dispersion binds, as it does a large adsorbed molecule, far too high. The methods' agreement is therefore also counted without it. A value “on a cluster” is a hybrid's on the slab, corrected to the named method on a cluster that is cut from it, and so isn't independent of that hybrid's."}], "members": [{"member": "at neighbouring atoms of two dimers in one row (bare Si and bare Si)", "note": "Its own record lists a doubt.", "r²SCAN+rVV10": -2.52, "HSE06-D3(BJ)": -2.68, "rev-vdW-DF2": -2.51, "RPBE": -2.02}, {"member": "at the two atoms of one dimer (bare Si and bare Si)", "r²SCAN+rVV10": -2.44, "CCSD(T) on a cluster": -2.43, "HSE06-D3(BJ)": -2.55, "rev-vdW-DF2": -2.23, "RPBE": -1.78, "ωB97M-V on a cluster": -2.48}], "agreement": {"margin": 0.03, "all methods but RPBE and CCSD(T) on a cluster and ωB97M-V on a cluster": {"on_each_member's_sign": {"agree": 2, "disagree": 0}, "on_each_pair's_order": {"agree": 1, "disagree": 0}}, "all methods": {"on_each_member's_sign": {"agree": 2, "disagree": 0}, "on_each_pair's_order": {"agree": 1, "disagree": 0}}, "HSE06-D3(BJ) against r²SCAN+rVV10": {"on_each_member's_sign": {"agree": 2, "disagree": 0}, "on_each_pair's_order": {"agree": 1, "disagree": 0}, "mean_difference": -0.135, "mean_absolute_difference_as_percent_of_the_mean_size": 5.4, "mean_absolute_difference_in_changes_between_members_as_percent_of_their_mean_size": 62.5}, "rev-vdW-DF2 against r²SCAN+rVV10": {"on_each_member's_sign": {"agree": 2, "disagree": 0}, "on_each_pair's_order": {"agree": 1, "disagree": 0}, "mean_difference": 0.11, "mean_absolute_difference_as_percent_of_the_mean_size": 4.4, "mean_absolute_difference_in_changes_between_members_as_percent_of_their_mean_size": 250.0}, "RPBE against r²SCAN+rVV10": {"on_each_member's_sign": {"agree": 2, "disagree": 0}, "on_each_pair's_order": {"agree": 1, "disagree": 0}, "mean_difference": 0.58, "mean_absolute_difference_as_percent_of_the_mean_size": 23.4, "mean_absolute_difference_in_changes_between_members_as_percent_of_their_mean_size": 200.0}}}]}